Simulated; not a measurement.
{"formula": "VPd14Zn", "space_group": "P4/mmm", "property": "magnetic ground state among collinear orders", "method": {"name": "r²SCAN", "program": "dft", "known_error": "On metals of V to Ni other than oxides and halides in our tests, it told rightly whether a magnet has a net moment or is an antiferromagnet in 82 of 96, made strong magnets' net moments 14% too large on average, and gave moments to 13 of 22 that have no magnetic order. Its competing phases and elements may have used any of our builds. Put on one zero, their energies agreed within 0.13 meV per atom in nine of ten, but about one magnetic run in fifty ended in another state."}, "notes": ["The moments are spins alone, and a site's is that within a sphere whose radius is about 0.4 of its atom's shortest bond.", "A label such as Pd2 counts that element's sites, in the structure's order.", "The polarisation is averaged over about 0.1 eV.", "Moments that are too large can reverse the polarisation's sign, as they do in iron.", "In our tests r²SCAN made most magnetic metals' net moments too large, a few by over half. A weak moment can be several times too large, and even a large one may not be real."], "caution": "Some of these results are doubtful; see the notes after them.", "structure": {"cell": {"a": 5.511, "c": 7.75}, "sites": [["V", "1a", 0, 0, 0], ["Pd", "1b", 0, 0, 0.5], ["Pd", "1d", 0.5, 0.5, 0.5], ["Pd", "2e", 0, 0.5, 0.5], ["Pd", "2f", 0, 0.5, 0], ["Pd", "8r", 0.2484, 0.2484, 0.2426], ["Zn", "1c", 0.5, 0.5, 0]], "relaxed_in": "r²SCAN", "starting_structure": "a calculated one from the Alexandria database"}, "values": {"magnetic_order": "ferromagnetic", "kind_of_order_is_decided_in_this_method": true, "net_moment_μB_per_formula_unit": 0.42, "magnetisation_T": 0.021, "site_moments_μB": {"V": 1.58, "Pd2": -0.11, "Pd3": -0.14, "Pd4": -0.12, "Pd5": -0.11}, "spin_polarisation_at_fermi_level_percent": 33, "list_of_orders": [{"order": "parallel spins", "energy_meV_per_magnetic_atom": 0}, {"order": "spins opposed in none of the V–V pairs at 5.50 Å and half at 7.77 Å", "energy_meV_per_magnetic_atom": 11.6}, {"order": "spins opposed in none of the V–V pairs at 5.50 Å and all at 7.77 Å", "energy_meV_per_magnetic_atom": 17.4}, {"order": "spins opposed in all of the V–V pairs at 5.50 Å and all at 7.77 Å", "energy_meV_per_magnetic_atom": 45}]}, "ground_state": {"method": "r²SCAN", "program": "dft", "energy_above_hull_meV_per_atom": 18}, "notes_on_the_results": {"notes": ["By their coarse meshes of k-points, the list's energies can be several meV off.", "This is the lowest state found from eight collinear starts. The list's distances and energies, per V, are from rougher runs with fewer k-points, on the structure relaxed from parallel spins. With the full k-points, and relaxed only where that promised a gain, the best other state of short period (spins opposed in none of the pairs at 5.50 Å and all at 7.77 Å) lies 23 meV per V higher. An order that turns over less often, as with two layers up and two down, or unevenly, as with one spin in four, lies closer to parallel spins, at +16.5 meV per V with the full k-points, but isn't counted as the best other state. The list leaves out further states, from +50 up."]}}